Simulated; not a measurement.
{"formula": "Cs2PtH6", "space_group": "Fm-3m", "property": "Bader charges", "method": {"name": "r²SCAN, with Bader's analysis of the density", "program": "our DFT code", "known_error": "In our tests on over 100 crystals, our DFT code's and VASP's mean charges of an element differed by 0.01 e in the median, and by about 0.3 e at most, in perchlorates, where our DFT code's match a calculation with all the electrons."}, "notes": ["A Bader charge is not an oxidation state: in a salt it's usually smaller, and in an alloy it also counts how the atoms share the space.", "Our own script averages the atoms' charges, and gives any maximum of the density on a bond between two like atoms of a non-metal or metalloid to those atoms.", "The values leave out spin–orbit coupling.", "The remaining notes are on the crystal's structure and ground state.", "The gap in r²SCAN is typically 20 to 30% too narrow, by our tests.", "With spin–orbit coupling a gap in r²SCAN is usually too narrow, so it needn't be nearer the real one than the gap without."], "structure": {"cell": {"a": 8.978}, "sites": [["Cs", "8c", 0.25, 0.25, 0.25], ["Pt", "4a", 0, 0, 0], ["H", "24e", 0.1828, 0, 0]], "relaxed_in": "r²SCAN", "starting_structure": "a calculated one from the Materials Project"}, "values": {"mean_charges_e": {"Cs": 0.83, "Pt": 0.11, "H": -0.3}, "mean_basin_volumes_Å3": {"Cs": 40.0, "Pt": 21.1, "H": 10.8}}, "ground_state": {"method": "r²SCAN", "program": "our DFT code", "energy_above_hull_meV_per_atom": 0, "magnetic_order": "none"}, "notes_on_the_results": {"notes": ["The basins leave out 8% of the cell, where the density is under 0.001 electrons per bohr³."]}, "run_times": {"this_property": ["Our DFT code, r²SCAN single point with Bader charges (9 atoms, 6×6×6 k-mesh): 5 s on 4 vCPUs (AMD EPYC)."]}}